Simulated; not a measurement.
{"series": "Light impurities in Pt, at vacancies", "what_changes": "the guest", "about": "These values are gathered from the members' own records, and the series may have further members that aren't given here. A pair of members is compared in the methods that have both. The methods disagree on it if two put it in opposite orders, each by more than any stated margin, and it's otherwise too close to tell if one is within that margin. Signs are counted likewise. A percentage is null where the mean size is within the margin. Agreement between methods doesn't show that they're right.", "quantities": [{"quantity": "the static solution energy from the guest's element, with the removed atom going to its own pure element, in eV", "methods_and_checks": [{"for": ["H"], "about": "Calculated in VASP, in an ideal crystal, at r²SCAN's structures, which began from learned potentials' searches. The other methods are single points. A check against measurements of hydrogen in metals met our marks for the heats of solution, solubilities and vacancies' binding or dissociation energies."}, {"for": ["He"], "about": "Calculated in VASP, in an ideal crystal, at r²SCAN's structures, which began from learned potentials' searches. The other methods are single points. A check against measurements of helium in metals had too few cases for a verdict."}, {"for": ["B", "C", "N", "O"], "about": "Calculated in VASP, in an ideal crystal, at r²SCAN's structures, which began from learned potentials' searches. The other methods are single points. A check against measurements of B, C, N or O in metals missed our marks for the heats of solution."}, {"for": ["F", "P", "S", "Cl", "Ar", "Br", "I"], "about": "Calculated in VASP, in an ideal crystal, at r²SCAN's structures, which began from learned potentials' searches. The other methods are single points. We found no sound measurement for this sort of guest and host, so these values are unchecked."}], "members": [{"member": "H", "note": "The guest's element is taken as H₂ gas. Its own record lists a doubt.", "r²SCAN": 0.57, "r²SCAN+rVV10": 0.69, "PBEsol": 0.67, "RPBE": 0.67}, {"member": "He", "note": "The guest's element is taken as He gas. Its own record lists a doubt.", "r²SCAN": 1.81, "r²SCAN+rVV10": 1.92, "PBEsol": 2.05, "RPBE": 1.91}, {"member": "B", "note": "The guest's element is taken as α-rhombohedral B. Its own record lists a doubt.", "r²SCAN": 0.04, "r²SCAN+rVV10": 0.22, "PBEsol": 0.39, "RPBE": -0.02}, {"member": "C", "note": "The guest's element is taken as diamond, which is not its standard state. Its own record lists a doubt.", "r²SCAN": 2.05, "r²SCAN+rVV10": 2.25, "PBEsol": 2.34, "RPBE": 1.83}, {"member": "N", "note": "The guest's element is taken as N₂ gas. The guest is hardly bound, or repelled, at the places tried near that vacancy, and one further off may bind it more. Its own record lists a doubt.", "r²SCAN": 2.46, "r²SCAN+rVV10": 2.55, "PBEsol": 2.71, "RPBE": 2.75}, {"member": "O", "note": "The guest's element is taken as O₂ gas. Its own record lists a doubt.", "r²SCAN": 1.06, "r²SCAN+rVV10": 1.11, "PBEsol": 1.32, "RPBE": 1.35}, {"member": "F", "note": "The guest's element is taken as F₂ gas. Its own record lists a doubt.", "r²SCAN": 0.27, "r²SCAN+rVV10": 0.25, "PBEsol": 0.61, "RPBE": 0.67}, {"member": "P", "note": "The guest's element is taken as P₂ gas, which is not its standard state. Its own record lists a doubt.", "r²SCAN": -0.95, "PBEsol": -1.18, "RPBE": -0.7}, {"member": "S", "note": "The guest's element is taken as S₂ gas, which is not its standard state. Its own record lists a doubt.", "r²SCAN": 0.52, "r²SCAN+rVV10": 0.41, "PBEsol": 0.27, "RPBE": 0.69}, {"member": "Cl", "note": "The guest's element is taken as Cl₂ gas. Its own record lists a doubt.", "r²SCAN": 2.59, "r²SCAN+rVV10": 2.5, "PBEsol": 2.58, "RPBE": 2.84}, {"member": "Ar", "note": "The guest's element is taken as Ar gas. Its own record lists a doubt.", "r²SCAN": 5.76, "r²SCAN+rVV10": 5.69, "PBEsol": 5.76, "RPBE": 5.96}, {"member": "Br", "note": "The guest's element is taken as Br₂ gas, which is not its standard state. Its own record lists a doubt.", "r²SCAN": 2.85, "r²SCAN+rVV10": 2.72, "PBEsol": 2.55, "RPBE": 2.94}, {"member": "I", "note": "The guest's element is taken as I₂ gas, which is not its standard state. Its own record lists a doubt.", "r²SCAN": 2.57, "r²SCAN+rVV10": 2.35, "PBEsol": 2.0, "RPBE": 2.52}]}, {"quantity": "the static binding energy of an interstitial guest to the vacancy, positive where they attract, in eV", "methods_and_checks": [{"for": ["H"], "about": "Calculated in VASP, in an ideal crystal, at r²SCAN's structures, which began from learned potentials' searches. The other methods are single points. A check against measurements of hydrogen in metals met our marks for the heats of solution, solubilities and vacancies' binding or dissociation energies."}, {"for": ["He"], "about": "Calculated in VASP, in an ideal crystal, at r²SCAN's structures, which began from learned potentials' searches. The other methods are single points. A check against measurements of helium in metals had too few cases for a verdict."}, {"for": ["B", "C", "N", "O"], "about": "Calculated in VASP, in an ideal crystal, at r²SCAN's structures, which began from learned potentials' searches. The other methods are single points. A check against measurements of B, C, N or O in metals missed our marks for the heats of solution."}, {"for": ["F", "P", "S", "Cl", "Ar", "Br", "I"], "about": "Calculated in VASP, in an ideal crystal, at r²SCAN's structures, which began from learned potentials' searches. The other methods are single points. We found no sound measurement for this sort of guest and host, so these values are unchecked."}], "members": [{"member": "H", "note": "Its own record lists a doubt.", "r²SCAN": 0.54, "r²SCAN+rVV10": 0.57, "PBEsol": 0.62, "RPBE": 0.5}, {"member": "He", "note": "Its own record lists a doubt.", "r²SCAN": 3.78, "r²SCAN+rVV10": 3.9, "PBEsol": 3.89, "RPBE": 3.62}, {"member": "B", "note": "Its own record lists a doubt.", "r²SCAN": 0.21, "r²SCAN+rVV10": 0.24, "PBEsol": 0.25, "RPBE": 0.13}, {"member": "C", "note": "Its own record lists a doubt.", "r²SCAN": 0.15, "r²SCAN+rVV10": 0.19, "PBEsol": 0.4, "RPBE": 0.22}, {"member": "N", "note": "The guest is hardly bound, or repelled, at the places tried near that vacancy, and one further off may bind it more. Its own record lists a doubt.", "r²SCAN": 0.1, "r²SCAN+rVV10": 0.11, "PBEsol": 0.12, "RPBE": 0.07}, {"member": "O", "note": "Its own record lists a doubt.", "r²SCAN": 0.99, "r²SCAN+rVV10": 1.07, "PBEsol": 1.17, "RPBE": 0.97}, {"member": "F", "note": "Its own record lists a doubt.", "r²SCAN": 2.61, "r²SCAN+rVV10": 2.83, "PBEsol": 3.07, "RPBE": 2.49}, {"member": "P", "note": "Its own record lists a doubt.", "r²SCAN+rVV10": 1.31, "PBEsol": 1.74, "RPBE": 1.0}, {"member": "S", "note": "Its own record lists a doubt.", "r²SCAN": 1.9, "r²SCAN+rVV10": 2.13, "PBEsol": 2.5, "RPBE": 1.8}, {"member": "Cl", "note": "Its own record lists a doubt.", "r²SCAN": 3.25, "r²SCAN+rVV10": 3.48, "PBEsol": 3.68, "RPBE": 3.02}, {"member": "Ar", "note": "Its own record lists a doubt.", "r²SCAN": 5.34, "r²SCAN+rVV10": 5.77, "PBEsol": 6.24, "RPBE": 4.84}, {"member": "Br", "note": "Its own record lists a doubt.", "r²SCAN": 4.47, "r²SCAN+rVV10": 4.78, "PBEsol": 5.16, "RPBE": 4.16}, {"member": "I", "note": "Its own record lists a doubt.", "r²SCAN": 5.47, "r²SCAN+rVV10": 5.86, "PBEsol": 6.45, "RPBE": 5.12}]}]}